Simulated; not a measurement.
{"formula": "NiSnF6", "space_group": "R-3", "property": "surface energy and band edges", "of": {"face": "(1 0 -1 4)", "termination": "half a plane of F, with half a plane of F at 0.73 Å and NiSnF2 at 1.71 Å beneath it as cut"}, "method": {"name": "r²SCAN+U (U = 2.4 eV on Ni) on a slab, with HSE06 for the band edges that are marked so", "program": "dft", "known_error": "Magnets with a gap are untested, and on ten faces of other crystals ionisation energies were on average 0.8 eV too low in r²SCAN and 0.4 eV off in HSE06, and up to 1.7 and 1.1 too low. No slab in those tests had a U."}, "notes": ["The slab was started in the crystal's magnetic order, and no other was tried at the face.", "The band edges are the crystal's own, and leave out the face's states in the gap.", "The moments are sizes, for each element's outermost atoms, however deep those lie. Each is within a sphere whose radius is about 0.4 of its atom's shortest bond, so a change in that bond at the face changes the value by that alone.", "The cut isn't flat, but goes round some atoms.", "The cut breaks 10.5 Ni–F (2.00 Å) bonds per nm², for the two new faces together.", "With a U, the d or f electrons at a face may have several states, and no other was sought.", "The slab is bare and stoichiometric. A learned potential (PET-OMat) chose its cut and starting positions, from which r²SCAN+U relaxed it, with its middle held. A reconstruction may have been missed.", "The values leave out spin–orbit coupling.", "The remaining notes are on the crystal's structure and ground state.", "In our tests on five chlorides and bromides, the gap in r²SCAN with a U was up to 1.5 eV too narrow. We have tested no fluoride, whose gap may be several eV too narrow.", "r²SCAN+U can choose the wrong magnetic order, or give one to a crystal that really has none."], "structure": {"cell": {"a": 5.087, "c": 13.856}, "sites": [["Ni", "3a", 0, 0, 0], ["Sn", "3b", 0, 0, 0.5], ["F", "18f", 0.0021, 0.3675, 0.2492]], "relaxed_in": "r²SCAN+U (U = 2.4 eV on Ni)", "starting_structure": "a calculated one from the Materials Project", "slab": {"atoms": 96, "thickness_A": 16.3, "surface_cell": {"a": 5.09, "b": 14.94, "gamma": 90.0}}}, "values": {"surface_energy_J_per_m2": 0.85, "ionisation_energy_eV": 9.96, "electron_affinity_eV": 5.47, "ionisation_energy_hse06_eV": 10.56, "electron_affinity_hse06_eV": 5.14, "gap_at_face_eV": 3.83, "filled_surface_states_above_valence_top_eV": 0.3, "empty_surface_states_below_conduction_bottom_eV": 0.35, "tensile_surface_stress_averaged_over_directions_N_per_m": 0.4, "outer_atoms_move_out_from_slab_middle_A": {"F": 0.0}, "moment_within_spheres_of_topmost_atoms_μB": {"Ni": 1.7}, "their_moment_within_spheres_in_the_crystal_μB": {"Ni": 1.77}}, "ground_state": {"method": "r²SCAN+U", "program": "dft", "energy_above_hull_meV_per_atom": 0, "magnetic_order": "antiferromagnetic"}, "run_times": {"this_property": ["The learned potential PET-OMat, first guess at the structure, which DFT may not use (16 atoms): 6 s on 4 vCPUs (AMD EPYC).", "The learned potential PET-OMat, screening and relaxations of candidate slabs, 4 runs: from 72 s (at most 96 atoms, 1 face) to 7.4 min (at most 96 atoms, 11 faces) on 16 vCPUs (AMD EPYC), summing to 15 min.", "r²SCAN+U relaxation in a fixed cell, 6 runs (spin-polarised, cell with vacuum): from 50 s (48 atoms, 8 k-points, 5 steps) to 4.1 min (160 atoms, 4 k-points, 5 steps) on 16 vCPUs, summing to 16 min.", "r²SCAN+U single point, 11 runs (spin-polarised): from 13 s (32 atoms, 36 k-points) to 4.8 min (160 atoms, 6 k-points, cell with vacuum) on 16 vCPUs (AMD EPYC), summing to 14 min.", "r²SCAN+U single point (16 atoms, 56 k-points, spin-polarised): 19 s on 4 vCPUs (AMD EPYC).", "r²SCAN+U single point with band energies, 3 runs (spin-polarised, cell with vacuum): from 2.3 min (80 atoms, 8 k-points, bands at 22 k-points) to 11 min (160 atoms, 6 k-points, bands at 14 k-points) on 16 vCPUs (AMD EPYC), summing to 17 min.", "r²SCAN+U single point with band energies (16 atoms, 32 k-points, bands at 1 k-point, spin-polarised): 11 s on 4 vCPUs (AMD EPYC).", "HSE06 single point (16 atoms, 32 k-points, spin-polarised): 19 s on 16 vCPUs (AMD EPYC).", "HSE06 single point, 2 runs (spin-polarised, cell with vacuum): 51 min (48 atoms, 6 k-points) and 63 min (64 atoms, 3 k-points) on 16 vCPUs (AMD EPYC).", "HSE06 single point (96 atoms, 4 k-points, spin-polarised, cell with vacuum): 4.4 h on 32 vCPUs (Intel Xeon).", "Together these used 188 vCPU-hours.", "These runs were for 3 cuts of its faces together."]}}